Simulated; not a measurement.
{"formula": "ScMg2Rh3", "space_group": "P-3m1", "property": "relaxed structure and formation energy", "method": {"name": "r²SCAN", "program": "dft", "known_error": "On alloys and other crystals with few anions or none in our tests, it missed measured formation enthalpies by 0.05 eV per atom and volumes by 1.5% on average. Its competing phases and elements may have used one too. Put on one zero, their energies agreed within 0.13 meV per atom in nine of ten, but about one magnetic run in fifty ended in another state."}, "notes": ["A learned potential took the relaxation's first steps, and DFT finished it. No distortion of lower symmetry was looked for, except any that an order of spins or orbitals brings, so the crystal may be unstable against one.", "The hull is built from a list of measured and predicted phases of these elements, in the same method. Most of those were relaxed by a learned potential and then loosely by DFT, which in a few left the potential's cell as it was.", "In our tests the cohesive energies of 22 transition metals missed by 0.4 eV per atom on average, and a compound carries its elements' errors in proportion.", "The states at the Fermi level are averaged over about 0.1 eV.", "A label such as Rh1 counts that element's sites, in the structure's order.", "The formation energy is relative to hcp Sc (ferromagnetic in r²SCAN, unlike the real metal; the moments lower it by about 40 meV per atom), hcp Mg and fcc Rh.", "Our list of phases has no other structure of this formula, so none was compared."], "values": {"formation_energy_eV_per_atom": -0.732, "energy_above_hull_meV_per_atom": 0, "cohesive_energy_eV_per_atom": 4.69, "band_gap_eV": 0.0, "states_at_fermi_level_per_eV_per_atom": 0.4, "unenhanced_sommerfeld_coefficient_mJ_per_K2_per_mol_of_atoms": 0.94, "density_g_per_cm3": 7.28, "volume_Å3_per_atom": 15.28, "magnetic_order": "none", "dimensions_of_bonding": 3, "is_polar": false, "nearest_neighbours_Å": {"Mg–Rh": 2.66, "Sc–Rh": 2.7}, "neighbours": {"Sc": "8 Rh (2 at 2.70 and 6 at 2.71 Å) and 6 Mg at 3.14 Å", "Mg": "8 Rh at 2.66 to 2.73 Å, 3 Mg at 3.09 Å and 3 Sc at 3.14 Å", "Rh1": "2 Sc at 2.70 Å, 6 Mg at 2.70 Å and 6 Rh at 3.12 Å", "Rh2": "5 Mg (1 at 2.66, 3 at 2.72 and 1 at 2.73 Å), 3 Sc at 2.71 Å and 6 Rh (3 at 3.12 and 3 at 3.13 Å)"}, "lowest_mixture_of_other_formulas": [{"formula": "ScMg3Rh4", "space_group": "R-3m", "share_of_atoms": 0.667, "formation_energy_eV_per_atom": -0.669, "structure_is_from": "Alexandria"}, {"formula": "ScMgRh2", "space_group": "Fm-3m", "share_of_atoms": 0.333, "formation_energy_eV_per_atom": -0.838, "structure_is_from": "the Materials Project"}], "energy_above_that_mixture_meV_per_atom": -7}, "structure": {"cell": {"a": 4.43, "c": 5.396}, "sites": [["Sc", "1a", 0, 0, 0], ["Mg", "2d", "1/3", "2/3", 0.3386], ["Rh", "1b", 0, 0, 0.5], ["Rh", "2d", "1/3", "2/3", 0.8324]], "relaxed_in": "r²SCAN", "before_relaxation": {"source": "a calculated one from the Alexandria database", "space_group": "P-3m1", "cell": {"a": 4.46, "c": 5.451}, "sites": [["Sc", "1a", 0, 0, 0], ["Mg", "2d", "1/3", "2/3", 0.337], ["Rh", "1b", 0, 0, 0.5], ["Rh", "2d", "1/3", "2/3", 0.8315]]}}, "notes_on_the_results": {"notes": ["The relaxed crystal is itself among the listed phases, one from Alexandria.", "No lower state came from starting with parallel spins."]}, "run_times": {"relaxation_and_ground_state": ["The learned potential PET-MAD, first guess at the structure, which DFT may not use (6 atoms): 11 s on 4 vCPUs (AMD EPYC).", "r²SCAN single point, 5 runs (6 atoms): from 3 s (448 k-points, light settings) to 10 s (448 k-points, spin-polarised, light settings) on 4 vCPUs, summing to 34 s.", "r²SCAN relaxation (6 atoms, 525 k-points, 5 steps): 5 s on 4 vCPUs (AMD EPYC 9R45).", "r²SCAN single point with band energies (6 atoms, 486 k-points, bands at 231 k-points): 14 s on 4 vCPUs (Intel Xeon).", "Together these used 4.3 vCPU-minutes."]}}